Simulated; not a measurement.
{"material": "amorphous Zr₀.₇Tb₀.₃O₁.₁₃N₀.₄₈ on GaN", "family": "amorphous insulators on GaN and silicon carbide", "design": {"channel": "GaN", "host": "Zr", "guest": "Tb", "share": 0.3, "nitrogen": 0.3}, "what": "one periodic stack of amorphous Zr₀.₇Tb₀.₃O₁.₁₃N₀.₄₈ and GaN(0001), with two interfaces", "formula": "Ga120Tb12Zr28H18N142O50", "method": "Quenched from the melt with the learned potential PET-MAD, and partly relaxed in r²SCAN (our DFT code) with the channel's inner planes held. The barriers use this stack's line-up, HSE06 edges for the channel, and dielectric-dependent PBE0 edges for the vibrating glass. The channel is two mirrored halves, whose backs are capped with hydrogen and face each other across a gap.", "check_against_measurements": {"summary": "Barriers for holes were compared with 18 photoemission values from three groups, mostly of simple oxides on GaN. A change of insulator within one group's values was 0.63 eV off, against 1.03 eV for predicting no change, but among the metal oxides alone it was hardly better than predicting no change. Barriers for electrons failed the same check (1.6 eV off, no better than no change), and oxynitrides, the interface's own dipole and the other properties are unchecked.", "properties": {"barrier for holes": {"bar": "missed, with an error in a change of 0.63 eV, where 0.5 was allowed and predicting no change gives 1.03", "least_change_taken_as_resolved": "0.65 eV"}}, "failed": {"barrier for electrons": "an error in a change of 1.63 eV, against a bar of 0.50 and 1.60 for predicting no change"}}, "known_limit": "Against 12 measured cases on GaN and SiC, ten of this method's conduction edges were within about 0.8 eV, as often high as low. MgO's was about 3 eV too low, and that of an oxide of Al and Ti 1.5 eV too high. So a change in the barrier for electrons between insulators was no better than predicting none. Where our DFT code holds a lanthanide's 4f shell in the core, it uses pslibrary's PAW files with an added f projector. That projector was set by agreement with VASP, so a repeat in VASP isn't wholly independent.", "caveats": ["The learned potential treated Tb as Y. DFT has Tb with its 4f shell in the core, so the edges leave out any 4f levels.", "By our own rule, a cell is partly crystallised if its cations' strongest Bragg peak is over half a perfect crystal's. Glassy ones have 0.15 to 0.4 of it, and some lie between.", "The hybrid's gaps of these glasses can miss those of real films by about 2 eV either way. Silica's is 9.9 eV against a measured 8.9 (Afanas'ev and Stesmans, 2000), and MgO's barriers on GaN are 2.3 eV for holes and 0.1 for electrons, against a measured 1.2 and 2.8 (Supardan and colleagues, 2019)."], "against_photoemission": "This very pair wasn't compared. In the check's ZrO₂ on GaN, the insulator's conduction edge over the channel's valence edge is 0.32 eV below one group's measured value, and the barrier for holes is 0.75 eV above one group's measured value. Nitrogen moves the valence edge, and this design may miss by another amount.", "quench_ps": 13.8, "partly_crystallised": false, "strongest_bragg_peak_of_the_cations": 0.349, "barriers_ev": {"electrons": 0.86, "holes": 0.015}, "r2scan_gap_at_one_k_point_ev": 1.472, "largest_force_left_ev_angstrom": 0.139, "structure_from_learned_potential": {"lattice_angstrom": [[9.567, 5.524, 0.0], [-9.567, 5.524, 0.0], [0.0, 0.0, 45.009]], "sites_fractional": [["Ga", 0.9994, 0.4994, 0.6228], ["Ga", 0.1679, 0.832, 0.6229], ["Ga", 0.9986, 0.9976, 0.6208], ["Ga", 0.1651, 0.3322, 0.6209], ["Ga", 0.3338, 0.6603, 0.6238], ["Ga", 0.3349, 0.1648, 0.6239], ["Ga", 0.4974, 0.4967, 0.6261], ["Ga", 0.6658, 0.8307, 0.6208], ["Ga", 0.5, 0.9974, 0.6239], ["Ga", 0.6682, 0.3322, 0.6235], ["Ga", 0.8291, 0.6626, 0.6241], ["Ga", 0.8285, 0.1649, 0.6231], ["N", 0.169, 0.666, 0.6096], ["N", 0.3331, 0.998, 0.6096], ["N", 0.1682, 0.1645, 0.6091], ["N", 0.3343, 0.4969, 0.6089], ["N", 0.4962, 0.8296, 0.6094], ["N", 0.4993, 0.3323, 0.6098], ["N", 0.6637, 0.6603, 0.6092], ["N", 0.8327, 0.9993, 0.6082], ["N", 0.663, 0.164, 0.6087], ["N", 0.8341, 0.5006, 0.6089], ["N", 0.9986, 0.8288, 0.6098], ["N", 0.9973, 0.3323, 0.6088], ["Ga", 0.1673, 0.6665, 0.5658], ["Ga", 0.3337, 0.0001, 0.5658], ["Ga", 0.1676, 0.1665, 0.5654], ["Ga", 0.3345, 0.5001, 0.5656], ["Ga", 0.4989, 0.8329, 0.5657], ["Ga", 0.5001, 0.3337, 0.5663], ["Ga", 0.666, 0.6647, 0.5658], ["Ga", 0.8331, 0.0003, 0.565], ["Ga", 0.6659, 0.1664, 0.5656], ["Ga", 0.8332, 0.5002, 0.5657], ["Ga", 0.9994, 0.8318, 0.5657], ["Ga", 0.9991, 0.3333, 0.5654], ["N", 0.0, 0.5, 0.5515], ["N", 0.1667, 0.8333, 0.5515], ["N", 0.0, 0.0, 0.5515], ["N", 0.1667, 0.3333, 0.5515], ["N", 0.3333, 0.6667, 0.5515], ["N", 0.3333, 0.1667, 0.5515], ["N", 0.5, 0.5, 0.5515], ["N", 0.6667, 0.8333, 0.5515], ["N", 0.5, 0.0, 0.5515], ["N", 0.6667, 0.3333, 0.5515], ["N", 0.8333, 0.6667, 0.5515], ["N", 0.8333, 0.1667, 0.5515], ["Ga", 0.0, 0.5, 0.508], ["Ga", 0.1667, 0.8333, 0.508], ["Ga", 0.0, 0.0, 0.508], ["Ga", 0.1667, 0.3333, 0.508], ["Ga", 0.3333, 0.6667, 0.508], ["Ga", 0.3333, 0.1667, 0.508], ["Ga", 0.5, 0.5, 0.508], ["Ga", 0.6667, 0.8333, 0.508], ["Ga", 0.5, 0.0, 0.508], ["Ga", 0.6667, 0.3333, 0.508], ["Ga", 0.8333, 0.6667, 0.508], ["Ga", 0.8333, 0.1667, 0.508], ["N", 0.1667, 0.6667, 0.4938], ["N", 0.3333, 1.0, 0.4938], ["N", 0.1667, 0.1667, 0.4938], ["N", 0.3333, 0.5, 0.4938], ["N", 0.5, 0.8333, 0.4938], ["N", 0.5, 0.3333, 0.4938], ["N", 0.6667, 0.6667, 0.4938], ["N", 0.8333, 1.0, 0.4938], ["N", 0.6667, 0.1667, 0.4938], ["N", 0.8333, 0.5, 0.4938], ["N", 0.0, 0.8333, 0.4938], ["N", 1.0, 0.3333, 0.4938], ["Ga", 0.1667, 0.6667, 0.4503], ["Ga", 0.3333, 1.0, 0.4503], ["Ga", 0.1667, 0.1667, 0.4503], ["Ga", 0.3333, 0.5, 0.4503], ["Ga", 0.5, 0.8333, 0.4503], ["Ga", 0.5, 0.3333, 0.4503], ["Ga", 0.6667, 0.6667, 0.4503], ["Ga", 0.8333, 1.0, 0.4503], ["Ga", 0.6667, 0.1667, 0.4503], ["Ga", 0.8333, 0.5, 0.4503], ["Ga", 0.0, 0.8333, 0.4503], ["Ga", 1.0, 0.3333, 0.4503], ["N", 0.0, 0.5, 0.436], ["N", 0.1667, 0.8333, 0.436], ["N", 0.0, 0.0, 0.436], ["N", 0.1667, 0.3333, 0.436], ["N", 0.3333, 0.6667, 0.436], ["N", 0.3333, 0.1667, 0.436], ["N", 0.5, 0.5, 0.436], ["N", 0.6667, 0.8333, 0.436], ["N", 0.5, 0.0, 0.436], ["N", 0.6667, 0.3333, 0.436], ["N", 0.8333, 0.6667, 0.436], ["N", 0.8333, 0.1667, 0.436], ["Ga", 0.0, 0.5, 0.3926], ["Ga", 0.1667, 0.8333, 0.3926], ["Ga", 0.0, 0.0, 0.3926], ["Ga", 0.1667, 0.3333, 0.3926], ["Ga", 0.3333, 0.6667, 0.3926], ["Ga", 0.3333, 0.1667, 0.3926], ["Ga", 0.5, 0.5, 0.3926], ["Ga", 0.6667, 0.8333, 0.3926], ["Ga", 0.5, 0.0, 0.3926], ["Ga", 0.6667, 0.3333, 0.3926], ["Ga", 0.8333, 0.6667, 0.3926], ["Ga", 0.8333, 0.1667, 0.3926], ["N", 0.1667, 0.6667, 0.3783], ["N", 0.3333, 1.0, 0.3783], ["N", 0.1667, 0.1667, 0.3783], ["N", 0.3333, 0.5, 0.3783], ["N", 0.5, 0.8333, 0.3783], ["N", 0.5, 0.3333, 0.3783], ["N", 0.6667, 0.6667, 0.3783], ["N", 0.8333, 1.0, 0.3783], ["N", 0.6667, 0.1667, 0.3783], ["N", 0.8333, 0.5, 0.3783], ["N", 0.0, 0.8333, 0.3783], ["N", 1.0, 0.3333, 0.3783], ["H", 0.3333, 1.0, 0.3557], ["H", 0.1667, 0.1667, 0.3557], ["H", 0.3333, 0.5, 0.3557], ["H", 0.5, 0.8333, 0.3557], ["H", 0.6667, 0.6667, 0.3557], ["H", 0.6667, 0.1667, 0.3557], ["H", 0.8333, 0.5, 0.3557], ["H", 0.0, 0.8333, 0.3557], ["H", 1.0, 0.3333, 0.3557], ["Ga", 0.9971, 0.4993, 0.0027], ["Ga", 0.1654, 0.8414, 0.0009], ["Ga", 0.9971, 0.0024, 0.0094], ["Ga", 0.1604, 0.3298, 0.0002], ["Ga", 0.3298, 0.6681, 0.0004], ["Ga", 0.3292, 0.1701, 0.9976], ["Ga", 0.4956, 0.5054, 0.9978], ["Ga", 0.6669, 0.833, 0.9932], ["Ga", 0.5005, 0.0012, 0.9969], ["Ga", 0.6603, 0.3317, 0.0012], ["Ga", 0.8296, 0.6656, 0.999], ["Ga", 0.8326, 0.1696, 0.0009], ["N", 0.1629, 0.6714, 0.0144], ["N", 0.3368, 0.0054, 0.0129], ["N", 0.1663, 0.1661, 0.0163], ["N", 0.3281, 0.5001, 0.0141], ["N", 0.5032, 0.8362, 0.0118], ["N", 0.4955, 0.3376, 0.0132], ["N", 0.664, 0.67, 0.0122], ["N", 0.8268, 0.9978, 0.0136], ["N", 0.6628, 0.1657, 0.014], ["N", 0.8286, 0.4991, 0.0146], ["N", 0.9946, 0.8325, 0.0151], ["N", 0.9972, 0.3335, 0.0157], ["Ga", 0.1668, 0.6673, 0.0579], ["Ga", 0.3352, 0.0017, 0.0569], ["Ga", 0.1692, 0.1687, 0.0591], ["Ga", 0.3333, 0.5002, 0.0573], ["Ga", 0.5015, 0.8345, 0.0562], ["Ga", 0.499, 0.3346, 0.057], ["Ga", 0.6658, 0.6675, 0.0563], ["Ga", 0.8295, 0.9988, 0.0582], ["Ga", 0.6653, 0.1661, 0.0575], ["Ga", 0.8322, 0.4995, 0.0579], ["Ga", 0.9993, 0.8308, 0.0589], ["Ga", 0.0001, 0.3332, 0.0584], ["N", 0.0, 0.5, 0.0719], ["N", 0.1667, 0.8333, 0.0719], ["N", 0.0, 0.0, 0.0719], ["N", 0.1667, 0.3333, 0.0719], ["N", 0.3333, 0.6667, 0.0719], ["N", 0.3333, 0.1667, 0.0719], ["N", 0.5, 0.5, 0.0719], ["N", 0.6667, 0.8333, 0.0719], ["N", 0.5, 0.0, 0.0719], ["N", 0.6667, 0.3333, 0.0719], ["N", 0.8333, 0.6667, 0.0719], ["N", 0.8333, 0.1667, 0.0719], ["Ga", 0.0, 0.5, 0.1154], ["Ga", 0.1667, 0.8333, 0.1154], ["Ga", 0.0, 0.0, 0.1154], ["Ga", 0.1667, 0.3333, 0.1154], ["Ga", 0.3333, 0.6667, 0.1154], ["Ga", 0.3333, 0.1667, 0.1154], ["Ga", 0.5, 0.5, 0.1154], ["Ga", 0.6667, 0.8333, 0.1154], ["Ga", 0.5, 0.0, 0.1154], ["Ga", 0.6667, 0.3333, 0.1154], ["Ga", 0.8333, 0.6667, 0.1154], ["Ga", 0.8333, 0.1667, 0.1154], ["N", 0.1667, 0.6667, 0.1296], ["N", 0.3333, 1.0, 0.1296], ["N", 0.1667, 0.1667, 0.1296], ["N", 0.3333, 0.5, 0.1296], ["N", 0.5, 0.8333, 0.1296], ["N", 0.5, 0.3333, 0.1296], ["N", 0.6667, 0.6667, 0.1296], ["N", 0.8333, 1.0, 0.1296], ["N", 0.6667, 0.1667, 0.1296], ["N", 0.8333, 0.5, 0.1296], ["N", 0.0, 0.8333, 0.1296], ["N", 1.0, 0.3333, 0.1296], ["Ga", 0.1667, 0.6667, 0.1731], ["Ga", 0.3333, 1.0, 0.1731], ["Ga", 0.1667, 0.1667, 0.1731], ["Ga", 0.3333, 0.5, 0.1731], ["Ga", 0.5, 0.8333, 0.1731], ["Ga", 0.5, 0.3333, 0.1731], ["Ga", 0.6667, 0.6667, 0.1731], ["Ga", 0.8333, 1.0, 0.1731], ["Ga", 0.6667, 0.1667, 0.1731], ["Ga", 0.8333, 0.5, 0.1731], ["Ga", 0.0, 0.8333, 0.1731], ["Ga", 1.0, 0.3333, 0.1731], ["N", 0.0, 0.5, 0.1873], ["N", 0.1667, 0.8333, 0.1873], ["N", 0.0, 0.0, 0.1873], ["N", 0.1667, 0.3333, 0.1873], ["N", 0.3333, 0.6667, 0.1873], ["N", 0.3333, 0.1667, 0.1873], ["N", 0.5, 0.5, 0.1873], ["N", 0.6667, 0.8333, 0.1873], ["N", 0.5, 0.0, 0.1873], ["N", 0.6667, 0.3333, 0.1873], ["N", 0.8333, 0.6667, 0.1873], ["N", 0.8333, 0.1667, 0.1873], ["Ga", 0.0, 0.5, 0.2308], ["Ga", 0.1667, 0.8333, 0.2308], ["Ga", 0.0, 0.0, 0.2308], ["Ga", 0.1667, 0.3333, 0.2308], ["Ga", 0.3333, 0.6667, 0.2308], ["Ga", 0.3333, 0.1667, 0.2308], ["Ga", 0.5, 0.5, 0.2308], ["Ga", 0.6667, 0.8333, 0.2308], ["Ga", 0.5, 0.0, 0.2308], ["Ga", 0.6667, 0.3333, 0.2308], ["Ga", 0.8333, 0.6667, 0.2308], ["Ga", 0.8333, 0.1667, 0.2308], ["N", 0.1667, 0.6667, 0.245], ["N", 0.3333, 1.0, 0.245], ["N", 0.1667, 0.1667, 0.245], ["N", 0.3333, 0.5, 0.245], ["N", 0.5, 0.8333, 0.245], ["N", 0.5, 0.3333, 0.245], ["N", 0.6667, 0.6667, 0.245], ["N", 0.8333, 1.0, 0.245], ["N", 0.6667, 0.1667, 0.245], ["N", 0.8333, 0.5, 0.245], ["N", 0.0, 0.8333, 0.245], ["N", 1.0, 0.3333, 0.245], ["H", 0.3333, 1.0, 0.2677], ["H", 0.1667, 0.1667, 0.2677], ["H", 0.3333, 0.5, 0.2677], ["H", 0.5, 0.8333, 0.2677], ["H", 0.6667, 0.6667, 0.2677], ["H", 0.6667, 0.1667, 0.2677], ["H", 0.8333, 0.5, 0.2677], ["H", 0.0, 0.8333, 0.2677], ["H", 1.0, 0.3333, 0.2677], ["O", 0.6552, 0.8116, 0.6609], ["N", 0.1246, 0.2611, 0.7187], ["O", 0.779, 0.2117, 0.8395], ["O", 0.0076, 0.5286, 0.6642], ["O", 0.3968, 0.3218, 0.8395], ["N", 0.7244, 0.5149, 0.9016], ["Zr", 0.5205, 0.3336, 0.6883], ["Zr", 0.8145, 0.4832, 0.9383], ["N", 0.1654, 0.9863, 0.7191], ["O", 0.8033, 0.2453, 0.7805], ["O", 0.3131, 0.0413, 0.8436], ["N", 0.6818, 0.843, 0.9491], ["Tb", 0.0046, 0.3281, 0.9315], ["O", 0.6149, 0.8783, 0.7152], ["N", 0.8311, 0.6529, 0.9573], ["N", 0.627, 0.9274, 0.7724], ["O", 0.942, 0.7939, 0.8309], ["Zr", 0.6898, 0.0252, 0.9308], ["O", 0.5271, 0.1484, 0.7931], ["Zr", 0.7877, 0.6367, 0.8036], ["Zr", 0.1666, 0.5519, 0.8753], ["O", 0.6163, 0.467, 0.7782], ["O", 0.474, 0.6107, 0.7233], ["Tb", 0.4426, 0.6949, 0.922], ["Zr", 0.2612, 0.1631, 0.8718], ["Zr", 0.2127, 0.3593, 0.8218], ["O", 0.654, 0.3227, 0.9592], ["Zr", 0.1889, 0.1512, 0.7455], ["N", 0.485, 0.4911, 0.6694], ["N", 0.2834, 0.739, 0.8977], ["Tb", 0.6744, 0.3174, 0.7543], ["O", 0.5229, 0.0183, 0.9535], ["O", 0.0575, 0.3528, 0.8512], ["O", 0.2709, 0.0221, 0.9018], ["N", 0.8266, 0.1861, 0.9009], ["O", 0.5633, 0.1698, 0.8855], ["O", 0.3556, 0.1588, 0.6658], ["O", 0.0163, 0.6852, 0.7137], ["O", 0.8526, 0.3721, 0.724], ["Zr", 0.1823, 0.662, 0.69], ["Zr", 0.7608, 0.3081, 0.8764], ["Tb", 0.9449, 0.6681, 0.8694], ["O", 0.4267, 0.6281, 0.7787], ["O", 0.9916, 0.4916, 0.9609], ["Zr", 0.0022, 0.969, 0.8053], ["O", 0.7647, 0.9543, 0.8355], ["Tb", 0.0945, 0.7838, 0.7598], ["O", 0.2424, 0.4684, 0.9094], ["O", 0.3813, 0.334, 0.7256], ["O", 0.1498, 0.8623, 0.9605], ["N", 0.5836, 0.6558, 0.8884], ["Zr", 0.9848, 0.1524, 0.6843], ["Zr", 0.3515, 0.0082, 0.6952], ["N", 0.3141, 0.1784, 0.9562], ["Zr", 0.6529, 0.0639, 0.8049], ["Zr", 0.2707, 0.6589, 0.8091], ["O", 0.4753, 0.5224, 0.956], ["Tb", 0.0002, 0.3241, 0.7487], ["O", 0.9915, 0.0994, 0.7682], ["O", 0.627, 0.6337, 0.8312], ["O", 0.005, 0.9984, 0.663], ["N", 0.6864, 0.3534, 0.665], ["N", 0.774, 0.481, 0.8435], ["Zr", 0.7976, 0.9371, 0.7494], ["O", 0.4971, 0.9923, 0.6657], ["Tb", 0.152, 0.6938, 0.9379], ["O", 0.1831, 0.5262, 0.7192], ["Zr", 0.3122, 0.3564, 0.9362], ["N", 0.821, 0.1545, 0.6647], ["Zr", 0.6437, 0.6902, 0.6913], ["O", 0.9205, 0.5813, 0.7821], ["N", 0.1192, 0.6405, 0.8378], ["O", 0.3292, 0.5585, 0.8419], ["Zr", 0.0057, 0.8491, 0.691], ["O", 0.9319, 0.8305, 0.9033], ["Tb", 0.9343, 0.4286, 0.8154], ["N", 0.1148, 0.1426, 0.8349], ["O", 0.1522, 0.32, 0.6623], ["O", 0.4164, 0.3225, 0.8978], ["O", 0.315, 0.6819, 0.9602], ["N", 0.846, 0.8109, 0.7766], ["Zr", 0.6664, 0.0783, 0.6956], ["N", 0.1816, 0.0066, 0.7832], ["Zr", 0.5805, 0.4853, 0.8674], ["Zr", 0.355, 0.1537, 0.8073], ["O", 0.8472, 0.1134, 0.7214], ["O", 0.1093, 0.1566, 0.8993], ["O", 0.6726, 0.4851, 0.7167], ["O", 0.4729, 0.8633, 0.8316], ["O", 0.5773, 0.9003, 0.8922], ["Zr", 0.7462, 0.7135, 0.9226], ["N", 0.1373, 0.2881, 0.9603], ["O", 0.3099, 0.3035, 0.7823], ["O", 0.1733, 0.8386, 0.6658], ["O", 0.3326, 0.8272, 0.7149], ["N", 0.9787, 0.5064, 0.9006], ["Zr", 0.2886, 0.4398, 0.6956], ["O", 0.8288, 0.6725, 0.6673], ["N", 0.5317, 0.1552, 0.7165], ["O", 0.8298, 0.165, 0.9603], ["N", 0.1336, 0.4462, 0.7926], ["Tb", 0.4757, 0.1748, 0.9303], ["Zr", 0.8395, 0.4926, 0.6919], ["Zr", 0.4529, 0.7811, 0.747], ["O", 0.8353, 0.834, 0.7134], ["Tb", 0.4009, 0.9368, 0.8729], ["O", 0.3073, 0.6206, 0.6652], ["Zr", 0.5933, 0.7824, 0.8513], ["Tb", 0.11, 0.0046, 0.9333], ["O", 0.2842, 0.7748, 0.7722], ["Zr", 0.4633, 0.4827, 0.7603], ["Tb", 0.9287, 0.1319, 0.8636]]}, "structure_after_r2scan": {"lattice_angstrom": [[9.567, 5.524, 0.0], [-9.567, 5.524, 0.0], [0.0, 0.0, 45.009]], "sites_fractional": [["Ga", 0.0002, 0.5007, 0.6228], ["Ga", 0.1682, 0.8332, 0.6232], ["Ga", 0.999, 0.9983, 0.6211], ["Ga", 0.1659, 0.3334, 0.6211], ["Ga", 0.3341, 0.6615, 0.624], ["Ga", 0.3353, 0.1657, 0.6241], ["Ga", 0.4977, 0.4985, 0.6265], ["Ga", 0.6668, 0.8321, 0.6208], ["Ga", 0.5006, 0.9981, 0.6243], ["Ga", 0.6683, 0.333, 0.6237], ["Ga", 0.8297, 0.6638, 0.6243], ["Ga", 0.8291, 0.1661, 0.6233], ["N", 0.1696, 0.6674, 0.6095], ["N", 0.3339, 0.9991, 0.6096], ["N", 0.1685, 0.1654, 0.6092], ["N", 0.3343, 0.4982, 0.6089], ["N", 0.497, 0.8307, 0.6093], ["N", 0.4994, 0.3335, 0.6098], ["N", 0.6645, 0.6617, 0.6091], ["N", 0.8339, 0.0004, 0.6081], ["N", 0.6632, 0.1645, 0.6087], ["N", 0.8348, 0.5018, 0.6089], ["N", 0.9993, 0.8302, 0.6097], ["N", 0.9982, 0.3336, 0.6088], ["Ga", 0.1674, 0.6668, 0.566], ["Ga", 0.3339, 0.0003, 0.5661], ["Ga", 0.1678, 0.1667, 0.5656], ["Ga", 0.3347, 0.5004, 0.5658], ["Ga", 0.4989, 0.8331, 0.5659], ["Ga", 0.5001, 0.3341, 0.5665], ["Ga", 0.6661, 0.6648, 0.566], ["Ga", 0.8334, 0.0005, 0.5652], ["Ga", 0.666, 0.1665, 0.5658], ["Ga", 0.8334, 0.5004, 0.5658], ["Ga", 0.9995, 0.832, 0.5659], ["Ga", 0.9993, 0.3335, 0.5656], ["N", 0.0, 0.5, 0.5515], ["N", 0.1667, 0.8333, 0.5515], ["N", 0.0, 0.0, 0.5515], ["N", 0.1667, 0.3333, 0.5515], ["N", 0.3333, 0.6667, 0.5515], ["N", 0.3333, 0.1667, 0.5515], ["N", 0.5, 0.5, 0.5515], ["N", 0.6667, 0.8333, 0.5515], ["N", 0.5, 0.0, 0.5515], ["N", 0.6667, 0.3333, 0.5515], ["N", 0.8333, 0.6667, 0.5515], ["N", 0.8333, 0.1667, 0.5515], ["Ga", 0.0, 0.5, 0.508], ["Ga", 0.1667, 0.8333, 0.508], ["Ga", 0.0, 0.0, 0.508], ["Ga", 0.1667, 0.3333, 0.508], ["Ga", 0.3333, 0.6667, 0.508], ["Ga", 0.3333, 0.1667, 0.508], ["Ga", 0.5, 0.5, 0.508], ["Ga", 0.6667, 0.8333, 0.508], ["Ga", 0.5, 0.0, 0.508], ["Ga", 0.6667, 0.3333, 0.508], ["Ga", 0.8333, 0.6667, 0.508], ["Ga", 0.8333, 0.1667, 0.508], ["N", 0.1667, 0.6667, 0.4938], ["N", 0.3333, 1.0, 0.4938], ["N", 0.1667, 0.1667, 0.4938], ["N", 0.3333, 0.5, 0.4938], ["N", 0.5, 0.8333, 0.4938], ["N", 0.5, 0.3333, 0.4938], ["N", 0.6667, 0.6667, 0.4938], ["N", 0.8333, 1.0, 0.4938], ["N", 0.6667, 0.1667, 0.4938], ["N", 0.8333, 0.5, 0.4938], ["N", 0.0, 0.8333, 0.4938], ["N", 1.0, 0.3333, 0.4938], ["Ga", 0.1667, 0.6667, 0.4503], ["Ga", 0.3333, 1.0, 0.4503], ["Ga", 0.1667, 0.1667, 0.4503], ["Ga", 0.3333, 0.5, 0.4503], ["Ga", 0.5, 0.8333, 0.4503], ["Ga", 0.5, 0.3333, 0.4503], ["Ga", 0.6667, 0.6667, 0.4503], ["Ga", 0.8333, 1.0, 0.4503], ["Ga", 0.6667, 0.1667, 0.4503], ["Ga", 0.8333, 0.5, 0.4503], ["Ga", 0.0, 0.8333, 0.4503], ["Ga", 1.0, 0.3333, 0.4503], ["N", 0.0, 0.5, 0.436], ["N", 0.1667, 0.8333, 0.436], ["N", 0.0, 0.0, 0.436], ["N", 0.1667, 0.3333, 0.436], ["N", 0.3333, 0.6667, 0.436], ["N", 0.3333, 0.1667, 0.436], ["N", 0.5, 0.5, 0.436], ["N", 0.6667, 0.8333, 0.436], ["N", 0.5, 0.0, 0.436], ["N", 0.6667, 0.3333, 0.436], ["N", 0.8333, 0.6667, 0.436], ["N", 0.8333, 0.1667, 0.436], ["Ga", 0.0, 0.5, 0.3926], ["Ga", 0.1667, 0.8333, 0.3926], ["Ga", 0.0, 0.0, 0.3926], ["Ga", 0.1667, 0.3333, 0.3926], ["Ga", 0.3333, 0.6667, 0.3926], ["Ga", 0.3333, 0.1667, 0.3926], ["Ga", 0.5, 0.5, 0.3926], ["Ga", 0.6667, 0.8333, 0.3926], ["Ga", 0.5, 0.0, 0.3926], ["Ga", 0.6667, 0.3333, 0.3926], ["Ga", 0.8333, 0.6667, 0.3926], ["Ga", 0.8333, 0.1667, 0.3926], ["N", 0.1667, 0.6667, 0.3783], ["N", 0.3333, 1.0, 0.3783], ["N", 0.1667, 0.1667, 0.3783], ["N", 0.3333, 0.5, 0.3783], ["N", 0.5, 0.8333, 0.3783], ["N", 0.5, 0.3333, 0.3783], ["N", 0.6667, 0.6667, 0.3783], ["N", 0.8333, 1.0, 0.3783], ["N", 0.6667, 0.1667, 0.3783], ["N", 0.8333, 0.5, 0.3783], ["N", 0.0, 0.8333, 0.3783], ["N", 1.0, 0.3333, 0.3783], ["H", 0.3333, 1.0, 0.3557], ["H", 0.1667, 0.1667, 0.3557], ["H", 0.3333, 0.5, 0.3557], ["H", 0.5, 0.8333, 0.3557], ["H", 0.6667, 0.6667, 0.3557], ["H", 0.6667, 0.1667, 0.3557], ["H", 0.8333, 0.5, 0.3557], ["H", 0.0, 0.8333, 0.3557], ["H", 1.0, 0.3333, 0.3557], ["Ga", 0.9998, 0.4987, 0.0027], ["Ga", 0.1684, 0.841, 0.0012], ["Ga", 0.9999, 0.0039, 0.0088], ["Ga", 0.1634, 0.3286, 1.0], ["Ga", 0.3328, 0.6678, 0.0005], ["Ga", 0.332, 0.1692, 0.9977], ["Ga", 0.4974, 0.504, 0.9978], ["Ga", 0.6698, 0.8325, 0.9934], ["Ga", 0.503, 0.0003, 0.9974], ["Ga", 0.6635, 0.3321, 0.0014], ["Ga", 0.833, 0.6658, 0.9984], ["Ga", 0.8343, 0.1695, 0.0011], ["N", 0.1657, 0.6709, 0.0145], ["N", 0.3396, 0.0049, 0.0134], ["N", 0.1693, 0.166, 0.0165], ["N", 0.3308, 0.4998, 0.0141], ["N", 0.5057, 0.8356, 0.0122], ["N", 0.4984, 0.3375, 0.0134], ["N", 0.6666, 0.6689, 0.0122], ["N", 0.8291, 0.9979, 0.0139], ["N", 0.6649, 0.1657, 0.0143], ["N", 0.8319, 0.4996, 0.0147], ["N", 0.9973, 0.8335, 0.015], ["N", 1.0, 0.333, 0.0157], ["Ga", 0.1671, 0.6673, 0.0578], ["Ga", 0.3356, 0.0018, 0.0569], ["Ga", 0.1694, 0.1686, 0.0591], ["Ga", 0.3335, 0.5, 0.0572], ["Ga", 0.5018, 0.8345, 0.0562], ["Ga", 0.4994, 0.3345, 0.0569], ["Ga", 0.6661, 0.6673, 0.0561], ["Ga", 0.8297, 0.9988, 0.058], ["Ga", 0.6655, 0.1661, 0.0575], ["Ga", 0.8327, 0.4999, 0.0578], ["Ga", 0.9993, 0.8312, 0.0586], ["Ga", 0.0004, 0.3332, 0.0582], ["N", 0.0, 0.5, 0.0719], ["N", 0.1667, 0.8333, 0.0719], ["N", 0.0, 0.0, 0.0719], ["N", 0.1667, 0.3333, 0.0719], ["N", 0.3333, 0.6667, 0.0719], ["N", 0.3333, 0.1667, 0.0719], ["N", 0.5, 0.5, 0.0719], ["N", 0.6667, 0.8333, 0.0719], ["N", 0.5, 0.0, 0.0719], ["N", 0.6667, 0.3333, 0.0719], ["N", 0.8333, 0.6667, 0.0719], ["N", 0.8333, 0.1667, 0.0719], ["Ga", 0.0, 0.5, 0.1154], ["Ga", 0.1667, 0.8333, 0.1154], ["Ga", 0.0, 0.0, 0.1154], ["Ga", 0.1667, 0.3333, 0.1154], ["Ga", 0.3333, 0.6667, 0.1154], ["Ga", 0.3333, 0.1667, 0.1154], ["Ga", 0.5, 0.5, 0.1154], ["Ga", 0.6667, 0.8333, 0.1154], ["Ga", 0.5, 0.0, 0.1154], ["Ga", 0.6667, 0.3333, 0.1154], ["Ga", 0.8333, 0.6667, 0.1154], ["Ga", 0.8333, 0.1667, 0.1154], ["N", 0.1667, 0.6667, 0.1296], ["N", 0.3333, 1.0, 0.1296], ["N", 0.1667, 0.1667, 0.1296], ["N", 0.3333, 0.5, 0.1296], ["N", 0.5, 0.8333, 0.1296], ["N", 0.5, 0.3333, 0.1296], ["N", 0.6667, 0.6667, 0.1296], ["N", 0.8333, 1.0, 0.1296], ["N", 0.6667, 0.1667, 0.1296], ["N", 0.8333, 0.5, 0.1296], ["N", 0.0, 0.8333, 0.1296], ["N", 1.0, 0.3333, 0.1296], ["Ga", 0.1667, 0.6667, 0.1731], ["Ga", 0.3333, 1.0, 0.1731], ["Ga", 0.1667, 0.1667, 0.1731], ["Ga", 0.3333, 0.5, 0.1731], ["Ga", 0.5, 0.8333, 0.1731], ["Ga", 0.5, 0.3333, 0.1731], ["Ga", 0.6667, 0.6667, 0.1731], ["Ga", 0.8333, 1.0, 0.1731], ["Ga", 0.6667, 0.1667, 0.1731], ["Ga", 0.8333, 0.5, 0.1731], ["Ga", 0.0, 0.8333, 0.1731], ["Ga", 1.0, 0.3333, 0.1731], ["N", 0.0, 0.5, 0.1873], ["N", 0.1667, 0.8333, 0.1873], ["N", 0.0, 0.0, 0.1873], ["N", 0.1667, 0.3333, 0.1873], ["N", 0.3333, 0.6667, 0.1873], ["N", 0.3333, 0.1667, 0.1873], ["N", 0.5, 0.5, 0.1873], ["N", 0.6667, 0.8333, 0.1873], ["N", 0.5, 0.0, 0.1873], ["N", 0.6667, 0.3333, 0.1873], ["N", 0.8333, 0.6667, 0.1873], ["N", 0.8333, 0.1667, 0.1873], ["Ga", 0.0, 0.5, 0.2308], ["Ga", 0.1667, 0.8333, 0.2308], ["Ga", 0.0, 0.0, 0.2308], ["Ga", 0.1667, 0.3333, 0.2308], ["Ga", 0.3333, 0.6667, 0.2308], ["Ga", 0.3333, 0.1667, 0.2308], ["Ga", 0.5, 0.5, 0.2308], ["Ga", 0.6667, 0.8333, 0.2308], ["Ga", 0.5, 0.0, 0.2308], ["Ga", 0.6667, 0.3333, 0.2308], ["Ga", 0.8333, 0.6667, 0.2308], ["Ga", 0.8333, 0.1667, 0.2308], ["N", 0.1667, 0.6667, 0.245], ["N", 0.3333, 1.0, 0.245], ["N", 0.1667, 0.1667, 0.245], ["N", 0.3333, 0.5, 0.245], ["N", 0.5, 0.8333, 0.245], ["N", 0.5, 0.3333, 0.245], ["N", 0.6667, 0.6667, 0.245], ["N", 0.8333, 1.0, 0.245], ["N", 0.6667, 0.1667, 0.245], ["N", 0.8333, 0.5, 0.245], ["N", 0.0, 0.8333, 0.245], ["N", 1.0, 0.3333, 0.245], ["H", 0.3333, 1.0, 0.2677], ["H", 0.1667, 0.1667, 0.2677], ["H", 0.3333, 0.5, 0.2677], ["H", 0.5, 0.8333, 0.2677], ["H", 0.6667, 0.6667, 0.2677], ["H", 0.6667, 0.1667, 0.2677], ["H", 0.8333, 0.5, 0.2677], ["H", 0.0, 0.8333, 0.2677], ["H", 1.0, 0.3333, 0.2677], ["O", 0.6591, 0.817, 0.6607], ["N", 0.1264, 0.2621, 0.7186], ["O", 0.7795, 0.2006, 0.839], ["O", 0.0082, 0.529, 0.6638], ["O", 0.4012, 0.3244, 0.8401], ["N", 0.7308, 0.515, 0.9021], ["Zr", 0.5207, 0.3361, 0.6879], ["Zr", 0.8213, 0.4844, 0.9382], ["N", 0.1637, 0.9857, 0.7191], ["O", 0.8026, 0.2496, 0.78], ["O", 0.3275, 0.0446, 0.8437], ["N", 0.6875, 0.841, 0.9497], ["Tb", 0.0097, 0.327, 0.9319], ["O", 0.614, 0.8749, 0.7149], ["N", 0.844, 0.6577, 0.9569], ["N", 0.6276, 0.9329, 0.7718], ["O", 0.9523, 0.7882, 0.8288], ["Zr", 0.6928, 0.0209, 0.9316], ["O", 0.5231, 0.1513, 0.7911], ["Zr", 0.7886, 0.6324, 0.8026], ["Zr", 0.1696, 0.5497, 0.8748], ["O", 0.6165, 0.4705, 0.7773], ["O", 0.4701, 0.6091, 0.7234], ["Tb", 0.4472, 0.6894, 0.9215], ["Zr", 0.2743, 0.1632, 0.8721], ["Zr", 0.2159, 0.3554, 0.823], ["O", 0.6621, 0.3254, 0.9598], ["Zr", 0.188, 0.1512, 0.7458], ["N", 0.4855, 0.4941, 0.6694], ["N", 0.2896, 0.7348, 0.8973], ["Tb", 0.6726, 0.3198, 0.7537], ["O", 0.527, 0.0163, 0.9546], ["O", 0.0605, 0.3456, 0.8518], ["O", 0.2797, 0.0196, 0.9023], ["N", 0.8317, 0.1802, 0.9014], ["O", 0.5726, 0.1703, 0.8861], ["O", 0.3556, 0.1616, 0.6657], ["O", 0.0148, 0.6837, 0.7132], ["O", 0.8494, 0.3676, 0.7226], ["Zr", 0.182, 0.6639, 0.69], ["Zr", 0.7692, 0.2992, 0.8764], ["Tb", 0.9484, 0.6649, 0.8684], ["O", 0.4298, 0.6326, 0.7788], ["O", 0.9973, 0.4896, 0.9613], ["Zr", 0.9951, 0.9634, 0.8062], ["O", 0.7972, 0.941, 0.838], ["Tb", 0.0969, 0.7865, 0.7596], ["O", 0.2476, 0.4666, 0.9099], ["O", 0.383, 0.3332, 0.7259], ["O", 0.1583, 0.8608, 0.9609], ["N", 0.596, 0.6572, 0.8879], ["Zr", 0.9857, 0.1544, 0.6841], ["Zr", 0.351, 0.0099, 0.6955], ["N", 0.3201, 0.1767, 0.9565], ["Zr", 0.6448, 0.0697, 0.8039], ["Zr", 0.265, 0.6472, 0.8079], ["O", 0.4758, 0.5158, 0.9563], ["Tb", 0.9999, 0.3257, 0.7484], ["O", 0.9894, 0.0989, 0.7684], ["O", 0.631, 0.6303, 0.8307], ["O", 0.0043, 0.9992, 0.663], ["N", 0.6851, 0.3525, 0.6648], ["N", 0.775, 0.4783, 0.8431], ["Zr", 0.7979, 0.9384, 0.7496], ["O", 0.4979, 0.9926, 0.6658], ["Tb", 0.1577, 0.6913, 0.9377], ["O", 0.1804, 0.5258, 0.719], ["Zr", 0.3148, 0.3513, 0.9359], ["N", 0.8217, 0.1567, 0.6646], ["Zr", 0.6413, 0.696, 0.6917], ["O", 0.9197, 0.5758, 0.7812], ["N", 0.119, 0.6347, 0.838], ["O", 0.3302, 0.5576, 0.8413], ["Zr", 0.0033, 0.8479, 0.6912], ["O", 0.9367, 0.833, 0.9024], ["Tb", 0.9316, 0.4234, 0.8149], ["N", 0.1274, 0.1391, 0.8353], ["O", 0.1524, 0.3215, 0.6622], ["O", 0.4255, 0.3211, 0.8985], ["O", 0.3216, 0.6808, 0.9604], ["N", 0.8442, 0.8096, 0.7766], ["Zr", 0.6673, 0.0798, 0.6957], ["N", 0.1787, 0.0053, 0.7829], ["Zr", 0.5887, 0.4832, 0.8668], ["Zr", 0.3475, 0.149, 0.8071], ["O", 0.8477, 0.1122, 0.7207], ["O", 0.1229, 0.1591, 0.8998], ["O", 0.6745, 0.4838, 0.716], ["O", 0.504, 0.8849, 0.8323], ["O", 0.5838, 0.8979, 0.8934], ["Zr", 0.7536, 0.7136, 0.922], ["N", 0.1402, 0.2796, 0.9605], ["O", 0.3093, 0.3031, 0.7826], ["O", 0.173, 0.8394, 0.6656], ["O", 0.3296, 0.8282, 0.7153], ["N", 0.9829, 0.5017, 0.9006], ["Zr", 0.2881, 0.4409, 0.6962], ["O", 0.8305, 0.6739, 0.6667], ["N", 0.5314, 0.1548, 0.716], ["O", 0.8313, 0.1649, 0.9608], ["N", 0.1354, 0.4426, 0.7927], ["Tb", 0.485, 0.1751, 0.9311], ["Zr", 0.84, 0.4923, 0.6914], ["Zr", 0.4533, 0.7838, 0.7473], ["O", 0.8338, 0.8316, 0.7135], ["Tb", 0.4128, 0.9371, 0.8731], ["O", 0.3079, 0.6242, 0.6651], ["Zr", 0.6109, 0.7859, 0.8509], ["Tb", 0.1172, 0.0008, 0.9334], ["O", 0.2854, 0.7754, 0.7728], ["Zr", 0.4602, 0.4828, 0.7607], ["Tb", 0.9433, 0.1242, 0.8657]]}, "definitions": "The barrier for holes is the channel's valence edge less the insulator's, and that for electrons is the insulator's conduction edge less the channel's. By our own rule, the glass's valence edge passes over one filled level for every 20 anions, which in oxides usually puts it 0.2 to 0.7 eV under the highest, and with nitrogen can put it further. Its conduction edge passes over up to as many empty levels that are spread over fewer than ten atoms.", "run_times": ["r²SCAN and HSE06 on the channel's crystal in our DFT code (4 atoms): 11 s on 16 vCPUs (Intel Xeon).", "melt, quench and vibrations of the glass with PET-MAD, 6 runs (104 atoms): 950 to 2,452 s each on 4 vCPUs (AMD EPYC, Intel Xeon).", "r²SCAN relaxation of the glass in our DFT code, 6 runs (104 atoms): 318 to 1,176 s each on 16 vCPUs (Intel Xeon).", "levels of the glass in our DFT code, once with HSE06 and twice with dielectric-dependent PBE0, 6 runs (104 atoms): 382 to 788 s each on 16 vCPUs (Intel Xeon).", "melt and quench of the insulator on the channel with PET-MAD, 10 runs (280 atoms): 781 to 2,419 s each on 16 vCPUs (AMD EPYC, Intel Xeon).", "r²SCAN relaxation of the stack in our DFT code, 10 runs (370 atoms): 454 to 1,360 s each on 16 vCPUs (Intel Xeon)."]}